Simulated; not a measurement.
{"formula": "Sr2MgAu2Zn", "space_group": "Ibam", "property": "electric field gradients and quadrupole couplings", "method": {"name": "r²SCAN", "program": "dft", "known_error": "These runs use's own PAW data, which differ from the ground state's."}, "notes": ["The gradients are for atoms at rest. Vzz is the tensor's principal value of largest size. A coupling is the size of eQVzz/h, for the isotope's tabulated quadrupole moment Q (Stone, IAEA, INDC(NDS)-0833, 2021).", "Spin–orbit coupling is left out, which can move the gradients at and beside Au. In our tests it moved some heavy elements' by next to nothing, and Bi's in Bi₂Se₃ by over half."], "caution": "Some of these results are doubtful; see the notes after them.", "values": {"sites": {"Sr": {"Vzz_1e21_V_per_m2": 1.77, "asymmetry": 0.15, "isotope": "87Sr", "quadrupole_coupling_size_MHz": 13.1, "highest_NQR_line_MHz": 2.17}, "Mg": {"Vzz_1e21_V_per_m2": -0.35, "asymmetry": 0.56, "isotope": "25Mg", "quadrupole_coupling_size_MHz": 1.68, "highest_NQR_line_MHz": 0.479}, "Au": {"Vzz_1e21_V_per_m2": 6.24, "asymmetry": 0.34, "Vzz_axis": "at 68° to its shortest bond (to Zn)", "isotope": "197Au", "quadrupole_coupling_size_MHz": 82.5, "highest_NQR_line_MHz": 42.1}, "Zn": {"Vzz_1e21_V_per_m2": 0.8, "asymmetry": 0.31, "isotope": "67Zn", "quadrupole_coupling_size_MHz": 2.36, "highest_NQR_line_MHz": 0.693}}}, "structure": {"cell": {"a": 6.265, "b": 15.256, "c": 6.416}, "sites": [["Sr", "8j", 0.245, 0.3295, 0], ["Mg", "4a", 0, 0, 0.25], ["Au", "8j", 0.2442, 0.6039, 0], ["Zn", "4b", 0.5, 0, 0.25]], "relaxed_in": "r²SCAN", "starting_structure": "a calculated one from the Alexandria database"}, "ground_state": {"method": "r²SCAN", "program": "dft", "energy_above_hull_meV_per_atom": 30, "magnetic_order": "none"}, "notes_on_the_results": {"notes": ["At Au, a coarser mesh of k-points changes the gradient by 18%.", "By Löwdin's projections in the DFT code, Au's d orbitals hold 9.74 electrons, and dxy + dx²−y² − (dxz + dyz)/2 − dz² is 0.00, with z along the axis of Vzz. These counts move charge from anions to cations, so they compare only between sites with like neighbours, and to about 0.03 electron. A positive imbalance makes Vzz more positive, but uneven p orbitals, which aren't counted, often outweigh it.", "The gradient at Au is less sure than the known error says. Those of linear gold(I) were 11 to 38% too small, and those of square-planar gold(III) up to 1.9 mm/s off, most of all where the measured one is near zero.", "At Sr, Mg and Zn, a coarser mesh of k-points may change the gradient by up to a quarter, or by 0.04 × 10²¹ V/m² where it is small."]}, "run_times": {"this_property": ["r²SCAN single point with electric field gradients (12 atoms, 600 k-points): 1.8 min on 4 vCPUs (Intel Xeon).", "r²SCAN single point with electric field gradients on a coarser k-mesh as a check (12 atoms, 288 k-points): 77 s on 4 vCPUs (Intel Xeon).", "r²SCAN single point (12 atoms, 288 k-points): 16 s on 16 vCPUs (AMD EPYC).", "Together these used 16 vCPU-minutes."]}}